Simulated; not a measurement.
{"formula": "Sr4BiSbO", "space_group": "Cmcm", "property": "band gap under pressure", "method": {"name": "r²SCAN+rVV10, from cells of slightly less and more volume with the shape and atoms relaxed, at 0 K", "program": "dft", "known_error": "In our tests of r²SCAN on nine mostly stiff crystals without moments, the gap's dE/d ln V was on average 1.0 eV from the measured one and its dE/dP 7 meV per GPa, though a soft crystal's error per GPa can be many times that."}, "notes": ["The slopes leave out spin–orbit coupling, which can change them.", "The remaining notes are on the crystal's structure and ground state.", "Without spin–orbit coupling, the gap in r²SCAN+rVV10 of a compound of Pb, Bi or Po can be far wider than the real one, as it is in PbTe and Bi₂Te₃.", "With spin–orbit coupling a gap in r²SCAN+rVV10 is usually too narrow, so it needn't be nearer the real one than the gap without."], "structure": {"cell": {"a": 7.036, "b": 17.355, "c": 7.04}, "sites": [["Sr", "4c", 0, 0.079, 0.25], ["Sr", "4c", 0, 0.4147, 0.25], ["Sr", "8d", 0.25, 0.25, 0], ["Bi", "4c", 0, 0.6101, 0.25], ["Sb", "4c", 0, 0.887, 0.25], ["O", "4c", 0, 0.2545, 0.25]], "relaxed_in": "r²SCAN+rVV10", "starting_structure": "a calculated one from the Alexandria database"}, "values": {"gap_slope_with_pressure_meV_per_GPa": -31.9, "gap_slope_with_log_volume_eV": 1.4, "least_direct_gap_slope_with_log_volume_eV": 1.47, "hydrostatic_bulk_modulus_GPa": 43.8}, "ground_state": {"method": "r²SCAN+rVV10", "program": "dft", "energy_above_hull_meV_per_atom": 1, "band_gap_eV": 1.24, "band_gap_with_spin_orbit_eV": 0.87, "magnetic_order": "none"}, "notes_on_the_results": {"notes": ["With 2% less and more volume (steps of 0.02 in ln V), and the shape and atoms relaxed, the pressure changes by +0.92 and −0.83 GPa, which is a bulk modulus of 43.8 GPa. Each 1% of volume changes a by 0.29%, b by 0.42% and c by 0.29%.", "The r²SCAN+rVV10 gap changes by −30 meV when squeezed and by +26 meV when stretched, so dE/d ln V is 1.40 eV and dE/dP is −31.9 meV per GPa.", "The least direct gap changes by −31 meV when squeezed and by +28 meV when stretched, so its dE/d ln V is 1.47 eV and its dE/dP is −33.6 meV per GPa."]}, "run_times": {"this_property": ["r²SCAN+rVV10 relaxation in a fixed cell, 6 runs (14 atoms, 120 k-points): from 11 s (1 step) to 23 s (4 steps) on 16 vCPUs (AMD EPYC), summing to 1.8 min.", "r²SCAN+rVV10 single point with band energies, 3 runs (14 atoms, 24 k-points): from 8 s (bands at 30 k-points) to 14 s (bands at 52 k-points) on 16 vCPUs (AMD EPYC), summing to 30 s.", "Together these used 37 vCPU-minutes."]}}